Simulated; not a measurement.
{"material": "amorphous SiO₂/largely crystalline HfO₂ with an oxide layer of 75% Ca and 25% Mg", "family": "dipole layers between amorphous silica and largely crystalline hafnia", "design": {"dopant": "Ca", "codopant": "Mg", "share": 25}, "added_cations_1e14_per_cm2": {"Ca": 5.44, "Mg": 1.81}, "method": "Learned potentials made this structure. NEP89 quenched the two films, and PET-MAD relaxed them, and then, with every mass set to 25 u, melted the middle of the stack at 5000 K, held it at 3200 K for 4.5 ps, cooled it to 1400 K in 9 ps and then to 100 K, and relaxed it. r²SCAN at 500 eV (PAW, Γ point, dipole correction) then relaxed it for up to 12 steps, towards 0.12 eV/Å. Atoms tagged 0 stayed where the potentials put them, and those tagged 2 moved as one body. The undoped stacks' and crystalline oxides' values were calculated beforehand in the DFT code, with the same PAW files. A threshold shift is the vacuum step of a blank, which is the same stack with a layer of HfO₂, less this stack's.", "check_against_measurements": "This method missed its check: for six elements, differences between mean shifts were 0.32 V off, where 0.25 was allowed and predicting no change gives 0.44. That supports a large change's direction, and not its size. The other quantities are unchecked. No measured shift was compared for Ca.", "limits": "There is no silicon channel, gate metal or fixed charge, and the layer was put at the interface by hand. The potentials have no explicit long-range electrostatics. PET-MAD's energies favour large dipoles more than r²SCAN's do, so it probably exaggerates differences between layers. The slab's free faces can set its gap. The melt's height is fixed by an assumed volume for each oxide, which the added thickness mostly repeats.", "note": "This is one small glass. Its step scatters from glass to glass by 0.6 to 1.2 V, depending on the layer, so only the mean of many is a prediction. A state's shares are as the DFT code divides it among the atoms, and another division would give other shares.", "zero_of_the_shifts": "The blank only adds HfO₂ to HfO₂, which should shift nothing, yet its vacuum step lies 0.26 ± 0.05 V from that of the stack with no layer, for an unknown cause. So the zero of these shifts is unsure by about that much, and those from the blank were mostly more negative than the measured ones.", "threshold_shift_of_all_cells_V": {"mean": -0.756, "standard_error": 0.079, "cells": 127, "mean_from_the_stack_with_no_layer": -0.495}, "r2SCAN": {"vacuum_step_hafnia_less_silica_eV": -1.192, "slab_gap_eV": 4.094, "highest_filled_state_shares": {"Si": 0.0, "O": 0.96, "Hf": 0.04, "Ca": 0.0, "Mg": 0.0}, "lowest_empty_state_shares": {"Si": 0.0, "O": 0.47, "Hf": 0.44, "Ca": 0.08, "Mg": 0.01}, "threshold_shift_V": -0.336, "largest_force_left_eV_per_angstrom": 0.041, "dopants": {"Ca": {"effective_coordination_number": 4.93, "oxygen_bond_angstrom": 2.361, "share_of_its_oxygens_on_Si": 0.3, "share_of_its_oxygens_on_Hf": 0.85}, "Mg": {"effective_coordination_number": 3.96, "oxygen_bond_angstrom": 1.994, "share_of_its_oxygens_on_Si": 0.5, "share_of_its_oxygens_on_Hf": 0.88}}, "Si_O_Si_bridges": 41, "oxygens_on_one_Si": 14, "O_O_bonds": 0}, "structure_from_the_learned_potentials": {"cell_angstrom": [10.5, 10.5, 29.0], "elements": "Si O O O O O O O O O Si O Si O O Si Si Si O O O O Si O O O O O Si O O Si O O O Si Si O O O O O O O O Si O Si O O Si Si Si O Si Si Si Si O O Si O O Si O O O Si O O Si O O O Hf Hf Hf O O Hf Hf O O O O Hf O O O Hf O O Hf O O O Hf O O Hf Hf Hf O Hf O O O O Hf O Hf O O O Hf Hf O O O O Hf O Hf O Hf O O O O Hf O O O O O O O Hf O O O O Hf Hf Ca Ca Ca O O Ca Ca Mg O O O Ca O Mg O O", "tags": "1011111110001011000010010010010011111100010010001011111110001100110001112112111111112222111212121212212112212222211121222121221212221121112112221111111111111111", "positions_angstrom": [[6.27, 3.867, 11.82], [1.604, 3.578, 8.884], [9.116, 1.583, 9.84], [0.036, 5.363, 10.322], [9.804, 7.094, 12.323], [8.033, 9.748, 10.17], [7.185, 0.503, 12.34], [5.878, 4.707, 10.505], [5.418, 9.609, 10.78], [5.848, 6.997, 9.247], [1.526, 3.075, 7.351], [8.261, 9.441, 5.62], [8.049, 1.849, 12.678], [1.726, 1.472, 7.286], [7.102, 8.441, 12.369], [9.915, 6.839, 10.711], [8.939, 3.014, 6.266], [4.393, 4.19, 7.293], [9.164, 0.213, 7.743], [5.529, 4.785, 6.235], [3.728, 1.113, 10.657], [5.599, 0.946, 6.449], [9.341, 0.075, 6.126], [7.488, 7.979, 15.406], [7.541, 5.536, 7.804], [2.897, 3.779, 6.688], [2.7, 2.305, 12.999], [0.413, 10.182, 5.864], [8.28, 0.438, 9.064], [3.858, 5.271, 13.116], [4.138, 5.215, 8.526], [7.196, 8.347, 6.252], [2.372, 4.609, 11.116], [4.392, 8.629, 14.594], [0.641, 0.1, 10.51], [10.281, 1.404, 10.945], [1.29, 9.293, 9.737], [6.254, 10.421, 14.914], [1.435, 9.415, 8.104], [3.192, 10.084, 6.215], [8.231, 4.339, 5.563], [9.574, 1.233, 12.439], [5.116, 2.912, 7.989], [6.744, 0.899, 8.778], [8.457, 6.832, 9.962], [7.1, 5.345, 6.245], [7.702, 2.66, 7.29], [7.386, 6.855, 8.748], [2.819, 9.192, 10.269], [7.171, 6.848, 5.565], [1.075, 4.12, 10.312], [4.929, 5.814, 9.796], [3.932, 1.68, 12.196], [7.664, 3.037, 11.642], [4.112, 10.151, 10.025], [6.9, 9.671, 11.375], [4.701, 10.207, 14.485], [1.708, 10.411, 6.847], [7.702, 8.119, 7.782], [9.097, 1.572, 5.474], [9.733, 4.809, 15.895], [3.441, 6.628, 18.494], [4.488, 10.1, 8.444], [6.295, 1.896, 7.587], [0.382, 7.995, 10.051], [0.519, 2.812, 11.062], [5.653, 8.899, 6.27], [4.717, 10.113, 6.835], [10.487, 3.394, 6.777], [5.151, 2.748, 12.109], [2.98, 5.865, 11.906], [4.011, 6.568, 10.881], [4.748, 5.916, 23.525], [10.399, 0.796, 18.165], [6.53, 4.045, 14.994], [6.187, 9.419, 21.999], [10.498, 9.711, 16.627], [6.154, 7.865, 17.612], [3.204, 1.316, 18.237], [6.984, 9.599, 16.557], [5.182, 7.688, 19.331], [3.822, 0.575, 15.562], [6.694, 2.859, 16.752], [0.644, 9.312, 19.963], [2.307, 5.918, 23.474], [0.937, 2.418, 21.993], [9.999, 9.417, 23.525], [5.072, 0.668, 21.707], [0.009, 8.51, 14.893], [1.9, 8.004, 19.265], [2.528, 3.009, 16.047], [10.321, 7.668, 21.711], [0.614, 6.832, 13.94], [5.074, 7.666, 21.712], [1.263, 6.063, 19.827], [10.323, 4.168, 21.709], [8.142, 6.877, 17.134], [2.307, 2.418, 23.467], [1.944, 6.926, 12.489], [8.853, 4.166, 23.102], [6.19, 2.417, 22.004], [3.093, 4.776, 19.349], [9.999, 5.917, 23.525], [3.425, 4.604, 14.916], [10.082, 6.04, 16.928], [5.073, 4.166, 21.711], [2.348, 0.665, 21.512], [5.784, 2.145, 19.888], [0.938, 5.918, 21.999], [2.307, 9.421, 23.472], [3.6, 4.165, 23.099], [7.558, 2.42, 23.481], [7.601, 4.163, 21.518], [7.866, 2.461, 14.191], [4.637, 2.112, 16.786], [1.388, 2.016, 17.53], [7.6, 0.673, 21.518], [1.518, 3.594, 18.829], [7.6, 7.667, 21.517], [4.748, 9.416, 23.523], [3.601, 0.666, 23.097], [5.682, 0.413, 17.649], [6.187, 5.916, 22.001], [7.998, 5.674, 18.641], [3.602, 7.666, 23.1], [7.557, 9.421, 23.472], [6.132, 9.472, 19.91], [2.35, 4.169, 21.513], [5.416, 5.824, 19.959], [8.852, 7.667, 23.101], [10.001, 2.416, 23.522], [10.321, 0.667, 21.707], [4.824, 3.002, 14.955], [3.653, 9.078, 19.38], [4.748, 2.415, 23.526], [2.205, 6.162, 15.203], [8.802, 8.744, 17.74], [4.737, 0.498, 19.456], [7.558, 5.918, 23.474], [5.117, 5.527, 15.506], [10.369, 5.033, 14.447], [2.35, 7.667, 21.517], [0.938, 9.418, 21.997], [8.853, 0.667, 23.102], [9.074, 10.186, 19.691], [8.62, 9.258, 13.771], [6.453, 4.076, 18.918], [8.097, 5.146, 15.772], [1.0, 0.757, 15.857], [10.081, 4.863, 18.948], [3.408, 7.647, 16.317], [2.309, 1.515, 14.668], [4.266, 3.822, 18.084], [8.658, 0.105, 15.969], [1.488, 8.539, 17.389], [5.839, 7.093, 13.659], [6.525, 4.835, 13.11], [8.497, 2.033, 16.064], [9.937, 3.36, 16.637], [4.373, 0.33, 13.033]]}, "structure_after_r2SCAN": {"cell_angstrom": [10.5, 10.5, 29.0], "elements": "Si O O O O O O O O O Si O Si O O Si Si Si O O O O Si O O O O O Si O O Si O O O Si Si O O O O O O O O Si O Si O O Si Si Si O Si Si Si Si O O Si O O Si O O O Si O O Si O O O Hf Hf Hf O O Hf Hf O O O O Hf O O O Hf O O Hf O O O Hf O O Hf Hf Hf O Hf O O O O Hf O Hf O O O Hf Hf O O O O Hf O Hf O Hf O O O O Hf O O O O O O O Hf O O O O Hf Hf Ca Ca Ca O O Ca Ca Mg O O O Ca O Mg O O", "tags": "1011111110001011000010010010010011111100010010001011111110001100110001112112111111112222111212121212212112212222211121222121221212221121112112221111111111111111", "positions_angstrom": [[6.311, 3.695, 11.759], [1.604, 3.578, 8.884], [9.172, 1.549, 9.818], [0.028, 5.255, 10.337], [9.791, 6.945, 12.303], [8.036, 9.701, 10.113], [7.193, 0.304, 12.322], [5.909, 4.639, 10.502], [5.407, 9.566, 10.76], [5.848, 6.997, 9.247], [1.526, 3.075, 7.351], [8.261, 9.441, 5.62], [8.067, 1.639, 12.624], [1.726, 1.472, 7.286], [7.096, 8.228, 12.204], [9.923, 6.74, 10.691], [8.939, 3.014, 6.266], [4.393, 4.19, 7.293], [9.164, 0.213, 7.743], [5.529, 4.785, 6.235], [3.63, 1.008, 10.689], [5.599, 0.946, 6.449], [9.341, 0.075, 6.126], [7.526, 7.534, 15.236], [7.541, 5.536, 7.804], [2.897, 3.779, 6.688], [2.824, 2.314, 13.127], [0.413, 10.182, 5.864], [8.28, 0.438, 9.064], [3.979, 5.098, 13.018], [4.138, 5.215, 8.526], [7.196, 8.347, 6.252], [2.405, 4.505, 11.107], [4.35, 8.238, 14.363], [0.674, 0.002, 10.502], [10.322, 1.311, 10.922], [1.3, 9.2, 9.719], [6.235, 9.992, 14.784], [1.435, 9.415, 8.104], [3.192, 10.084, 6.215], [8.231, 4.339, 5.563], [9.603, 1.078, 12.384], [5.116, 2.912, 7.989], [6.744, 0.899, 8.778], [8.474, 6.782, 9.938], [7.1, 5.345, 6.245], [7.702, 2.66, 7.29], [7.386, 6.855, 8.748], [2.832, 9.068, 10.237], [7.171, 6.848, 5.565], [1.091, 4.037, 10.33], [4.965, 5.773, 9.794], [3.949, 1.554, 12.206], [7.673, 2.82, 11.572], [4.089, 10.075, 10.017], [6.906, 9.53, 11.31], [4.674, 9.813, 14.386], [1.708, 10.411, 6.847], [7.702, 8.119, 7.782], [9.097, 1.572, 5.474], [9.707, 4.386, 15.769], [3.522, 6.096, 18.28], [4.488, 10.1, 8.444], [6.295, 1.896, 7.587], [0.4, 7.896, 10.04], [0.597, 2.698, 11.079], [5.653, 8.899, 6.27], [4.717, 10.113, 6.835], [10.487, 3.394, 6.777], [5.184, 2.569, 12.022], [3.04, 5.748, 11.898], [4.042, 6.508, 10.884], [4.879, 5.321, 23.364], [10.495, 0.29, 18.068], [6.502, 3.69, 14.964], [6.318, 8.824, 21.837], [10.573, 9.253, 16.526], [6.214, 7.361, 17.45], [3.302, 0.774, 18.165], [7.056, 9.146, 16.384], [5.245, 7.125, 19.169], [3.826, 0.092, 15.54], [6.736, 2.418, 16.672], [0.731, 8.722, 19.803], [2.438, 5.323, 23.312], [1.068, 1.823, 21.832], [10.13, 8.823, 23.363], [5.203, 0.074, 21.546], [0.034, 8.06, 14.83], [1.996, 7.462, 19.048], [2.594, 2.507, 15.976], [10.452, 7.073, 21.549], [0.601, 6.407, 13.901], [5.204, 7.072, 21.55], [1.368, 5.514, 19.656], [10.454, 3.574, 21.548], [8.166, 6.436, 17.052], [2.438, 1.823, 23.305], [1.952, 6.739, 12.501], [8.984, 3.571, 22.94], [6.321, 1.823, 21.842], [3.198, 4.271, 19.216], [10.13, 5.322, 23.363], [3.385, 3.993, 14.61], [10.12, 5.615, 16.785], [5.204, 3.572, 21.549], [2.479, 0.07, 21.35], [5.931, 1.573, 19.742], [1.069, 5.324, 21.837], [2.438, 8.826, 23.31], [3.732, 3.57, 22.938], [7.689, 1.826, 23.319], [7.732, 3.568, 21.356], [7.88, 2.188, 14.138], [4.726, 1.632, 16.694], [1.526, 1.484, 17.454], [7.731, 0.078, 21.356], [1.593, 3.046, 18.732], [7.73, 7.072, 21.356], [4.879, 8.822, 23.361], [3.732, 0.071, 22.935], [5.774, -0.091, 17.511], [6.318, 5.322, 21.839], [8.041, 5.23, 18.56], [3.733, 7.071, 22.939], [7.688, 8.826, 23.31], [6.233, 8.884, 19.753], [2.482, 3.574, 21.351], [5.36, 5.235, 19.805], [8.983, 7.072, 22.939], [10.132, 1.821, 23.36], [10.452, 0.072, 21.545], [4.901, 2.501, 14.846], [3.746, 8.524, 19.242], [4.879, 1.82, 23.364], [2.156, 5.538, 15.022], [8.856, 8.309, 17.596], [4.851, -0.07, 19.32], [7.689, 5.324, 23.312], [4.999, 5.022, 15.418], [10.229, 4.624, 14.275], [2.481, 7.072, 21.355], [1.068, 8.823, 21.836], [8.984, 0.072, 22.94], [9.173, 9.641, 19.555], [8.714, 8.81, 13.621], [6.537, 3.538, 18.804], [8.069, 4.744, 15.74], [1.035, 0.294, 15.718], [10.16, 4.34, 18.763], [3.514, 6.98, 16.071], [2.375, 1.046, 14.577], [4.349, 3.26, 18.0], [8.709, -0.332, 15.805], [1.596, 8.048, 17.2], [5.888, 6.771, 13.474], [6.595, 4.564, 13.1], [8.525, 1.607, 15.949], [9.921, 2.954, 16.523], [4.218, 0.154, 13.043]]}, "run_times": ["melt and quench of 2 cells with the learned potential PET-MAD, 64 runs (160 atoms): 1,933 to 5,438 s each on 4 vCPUs (AMD EPYC, Intel Xeon).", "r²SCAN relaxation, 127 runs (160 atoms): 93 to 488 s each on 16 vCPUs (AMD EPYC, Intel Xeon).", "HSE06 single point, 4 runs (160 atoms): 426 to 916 s each on 16 vCPUs (AMD EPYC, Intel Xeon)."]}